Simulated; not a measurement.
{"formula": "C7H14N4O3", "space_group": "P-1", "property": "orbital make-up of the electronic states", "method": {"name": "r²SCAN+rVV10, with Löwdin's projections of the states", "program": "our DFT code", "known_error": "In our tests on 61 crystals, our DFT code and VASP agreed within 0.05 eV on a centre and 1 point on a share nine times in ten, but another choice of orbitals often changes a share by 10 to 60% of itself, and typically moves a centre by 0.1 eV, or by 0.3 for an early metal's d and 0.7 for a metal's p."}, "notes": ["Our DFT code projects the states on free atoms' orbitals, made orthogonal by Löwdin's method, and our own script averages over energy, so counts and shares are approximate.", "A shell's centre is the mean energy of the middle 80% of its filled states, over all its element's atoms, and its marks are the means around their 10% and 90% points. Its count includes its share of the bonds, so a formally empty shell has one too.", "What a shell has below the lowest energy that is counted, as in the 2s bands of N, O and F, is left out, so its count can be short.", "Energies are from the valence-band top, and states are counted down to −12 eV. A shell may have gaps between its marks, so its centre is a mean and needn't be a level. Weight in a distant band can pull a mark far out, and the centre too.", "The shares of the highest filled and the lowest empty state are means over any states that are degenerate with them. Those within 0.3 eV can differ, since a flatter band nearby can outweigh that state.", "The rest of the states lies in shells that aren't named, such as most elements' outer s, or in no orbital, as between the atoms.", "The remaining notes are on the crystal's structure and ground state.", "In a crystal of molecules, the gap in r²SCAN+rVV10 was typically 35 to 45% narrower than by G₀W₀ in our tests."], "values": {"filled_shells": {"C 2p": {"electrons_per_atom": 2.5, "centre_eV": -4.91, "lower_mark_eV": -8.5, "upper_mark_eV": -1.8}, "H 1s": {"electrons_per_atom": 0.6, "centre_eV": -5.76, "lower_mark_eV": -9.4, "upper_mark_eV": -3.1}, "O 2p": {"electrons_per_atom": 4.8, "centre_eV": -2.89, "lower_mark_eV": -7.0, "upper_mark_eV": -0.7}, "N 2p": {"electrons_per_atom": 4.0, "centre_eV": -4.64, "lower_mark_eV": -9.6, "upper_mark_eV": -0.4}}, "shares_within_0.3_eV_of_the_valence_band_top_percent": {"N 2p": 37, "C 2p": 36, "O 2p": 25, "H 1s": 2, "the rest": 1}, "shares_within_0.3_eV_of_the_conduction_band_bottom_percent": {"C 2p": 59, "N 2p": 26, "H 1s": 10, "O 2p": 1, "the rest": 4}, "shares_of_the_highest_filled_state_percent": {"C 2p": 36, "N 2p": 34, "O 2p": 27, "H 1s": 1, "the rest": 1}, "shares_of_the_lowest_empty_state_percent": {"C 2p": 58, "N 2p": 26, "H 1s": 11, "O 2p": 2, "the rest": 4}}, "structure": {"cell": {"a": 7.887, "b": 8.231, "c": 8.585, "alpha": 103.66, "beta": 105.26, "gamma": 114.08}, "sites": [["C", "2i", 0.0054, 0.2235, 0.1803], ["C", "2i", 0.0475, 0.8412, 0.3614], ["C", "2i", 0.2268, 0.7454, 0.189], ["C", "2i", 0.2219, 0.8901, 0.309], ["C", "2i", 0.3866, 0.7973, 0.1393], ["C", "2i", 0.4101, 0.6624, 0.01], ["C", "2i", 0.4741, 0.8743, 0.6693], ["H", "2i", 0.0535, 0.1164, 0.7097], ["H", "2i", -0.04, 0.6871, 0.3302], ["H", "2i", 0.095, 0.6566, 0.6556], ["H", "2i", 0.1001, 0.9221, 0.501], ["H", "2i", 0.1566, 0.4937, 0.382], ["H", "2i", 0.1082, 0.5963, 0.1371], ["H", "2i", 0.1586, 0.1447, 0.0514], ["H", "2i", 0.2992, 0.382, 0.2102], ["H", "2i", 0.3913, 0.6907, 0.8902], ["H", "2i", 0.344, 0.9741, 0.8239], ["H", "2i", 0.3833, 0.4825, 0.5998], ["H", "2i", 0.404, 0.2973, 0.5472], ["H", "2i", 0.2971, 0.5138, -0.0233], ["H", "2i", 0.4388, 0.3194, 0.936], ["O", "2i", 0.1561, 0.9389, 0.8943], ["O", "2i", 0.3318, 0.7033, 0.6098], ["O", "2i", 0.4382, 0.41, 0.647], ["N", "2i", 0.0227, 0.3692, 0.3073], ["N", "2i", 0.1617, 0.2598, 0.1322], ["N", "2i", 0.3676, 0.075, 0.3785], ["N", "2i", 0.4677, 0.015, 0.7882]], "relaxed_in": "r²SCAN+rVV10", "starting_structure": "a measured one from the Crystallography Open Database"}, "ground_state": {"method": "r²SCAN+rVV10", "program": "our DFT code", "energy_above_hull_meV_per_atom": 80, "magnetic_order": "none"}, "notes_on_the_results": {"notes": ["The remaining notes are on the crystal's structure and ground state.", "Its volume ends 8% smaller than in the measured structure from which it began. The calculation leaves out thermal and zero-point expansion."]}, "run_times": {"this_property": ["Our DFT code, r²SCAN+rVV10 single point with density of states (56 atoms, 4×4×4 k-mesh, 576-point k-mesh for the density of states): 1.9 min on 16 vCPUs (AMD EPYC)."]}}